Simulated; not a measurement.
{"formula": "Tm2Cu2In", "space_group": "P4/mbm", "property": "shifts of the vibrations at Γ with pressure", "method": {"name": "harmonic modes at Γ, from force constants by perturbation theory in r²SCAN, in cells with 2% less and more volume, with the shape and atoms relaxed", "program": "Our DFT code, with our own scripts for the modes and their slopes", "known_error": "In our only test on a metal, Sb, the slope was nearly twice the measured one, while in 14 insulators without moments, half of 62 measured slopes, all under 10 cm⁻¹ per GPa, were met within 0.4."}, "notes": ["A Grüneisen parameter is −d ln ν/d ln V, and a slope is that times the frequency over the bulk modulus, both at zero pressure and 0 K.", "In our tests, two codes' Grüneisen parameters differed by up to 0.15 for lines above 170 cm⁻¹, and mostly by up to 0.4 for those from 90 to 150, and none under 90 was compared. For a line near 90 cm⁻¹ that pressure softens fast, they were −5.9 and −4.4.", "In our tests on 20 non-magnetic metals in r²SCAN, 1.5 times the k-points along each axis changed the highest line's Grüneisen parameter by 3% or less in 18, and by 10 and 14% in the other two.", "The k-points can move a metal's low modes far: in our tests a denser mesh raised one by half in one metal, and made a large imaginary one real in another.", "Our tests of these vibrations against measurement had no crystal with a partly filled 4f shell in the core.", "The remaining notes are on the crystal's structure and ground state.", "Tm is calculated as trivalent, with its 4f electrons held in the core, so their moment and levels are left out. Its PAW file is pslibrary's, regenerated with an added f projector that was set by agreement with VASP."], "caution": "Some of these results are doubtful; see the notes after them.", "values": {"highest_mode_slope_cm-1_per_GPa": 3.7, "highest_mode_gruneisen_parameter": 1.65, "least_gruneisen_parameter_of_modes_from_50_cm-1": 0.9, "modes": [{"frequency_cm-1": 69, "symmetry": "Eu", "allowed_in": "infrared", "gruneisen_parameter": 1.6, "slope_cm-1_per_GPa": 1.4, "kinetic_energy_and_motion": "Tm 61%, In 29%"}, {"frequency_cm-1": 73, "symmetry": "B1g", "allowed_in": "Raman", "gruneisen_parameter": 1.7, "slope_cm-1_per_GPa": 1.5, "kinetic_energy_and_motion": "Tm 86%"}, {"frequency_cm-1": 75, "symmetry": "A2g", "allowed_in": "neither Raman nor infrared", "gruneisen_parameter": 1.6, "slope_cm-1_per_GPa": 1.4, "kinetic_energy_and_motion": "Tm 83%, Cu 17%"}, {"frequency_cm-1": 85, "symmetry": "A1g", "allowed_in": "Raman", "gruneisen_parameter": 0.9, "slope_cm-1_per_GPa": 0.9, "kinetic_energy_and_motion": "Tm 88%"}, {"frequency_cm-1": 86, "symmetry": "Eg", "allowed_in": "Raman", "gruneisen_parameter": 1.6, "slope_cm-1_per_GPa": 1.6, "kinetic_energy_and_motion": "Tm 93%"}, {"frequency_cm-1": 86, "symmetry": "B1u", "allowed_in": "neither Raman nor infrared", "gruneisen_parameter": 1.5, "slope_cm-1_per_GPa": 1.5, "kinetic_energy_and_motion": "Tm 96%"}, {"frequency_cm-1": 88, "symmetry": "A1u", "allowed_in": "neither Raman nor infrared", "gruneisen_parameter": 1.5, "slope_cm-1_per_GPa": 1.6, "kinetic_energy_and_motion": "In 100%"}, {"frequency_cm-1": 98, "symmetry": "A2u", "allowed_in": "infrared", "gruneisen_parameter": 1.5, "slope_cm-1_per_GPa": 1.7, "kinetic_energy_and_motion": "In 80%"}, {"frequency_cm-1": 112, "symmetry": "B2g", "allowed_in": "Raman", "gruneisen_parameter": 2.1, "slope_cm-1_per_GPa": 2.8, "kinetic_energy_and_motion": "Tm 100%"}, {"frequency_cm-1": 115, "symmetry": "Eu", "allowed_in": "infrared", "gruneisen_parameter": 1.8, "slope_cm-1_per_GPa": 2.5, "kinetic_energy_and_motion": "In 85%"}, {"frequency_cm-1": 125, "symmetry": "Eu", "allowed_in": "infrared", "gruneisen_parameter": 1.9, "slope_cm-1_per_GPa": 2.8, "kinetic_energy_and_motion": "In 59%, Tm 31%"}, {"frequency_cm-1": 136, "symmetry": "B1g", "allowed_in": "Raman", "gruneisen_parameter": 1.6, "slope_cm-1_per_GPa": 2.5, "kinetic_energy_and_motion": "Cu 86%"}, {"frequency_cm-1": 137, "symmetry": "B1u", "allowed_in": "neither Raman nor infrared", "gruneisen_parameter": 1.7, "slope_cm-1_per_GPa": 2.8, "kinetic_energy_and_motion": "Cu 96%"}, {"frequency_cm-1": 143, "symmetry": "Eu", "allowed_in": "infrared", "gruneisen_parameter": 1.7, "slope_cm-1_per_GPa": 2.9, "kinetic_energy_and_motion": "Cu 86%"}, {"frequency_cm-1": 143, "symmetry": "A2g", "allowed_in": "neither Raman nor infrared", "gruneisen_parameter": 1.7, "slope_cm-1_per_GPa": 3.0, "kinetic_energy_and_motion": "Cu 83%, Tm 17%"}, {"frequency_cm-1": 146, "symmetry": "Eg", "allowed_in": "Raman", "gruneisen_parameter": 1.7, "slope_cm-1_per_GPa": 3.0, "kinetic_energy_and_motion": "Cu 93%"}, {"frequency_cm-1": 149, "symmetry": "Eu", "allowed_in": "infrared", "gruneisen_parameter": 1.8, "slope_cm-1_per_GPa": 3.2, "kinetic_energy_and_motion": "Cu 68%, Tm 31%"}, {"frequency_cm-1": 156, "symmetry": "A2u", "allowed_in": "infrared", "gruneisen_parameter": 1.9, "slope_cm-1_per_GPa": 3.6, "kinetic_energy_and_motion": "Cu 70%, Tm 30%"}, {"frequency_cm-1": 186, "symmetry": "B2g", "allowed_in": "Raman", "gruneisen_parameter": 1.5, "slope_cm-1_per_GPa": 3.4, "kinetic_energy_and_motion": "Cu 100%"}, {"frequency_cm-1": 190, "symmetry": "A1g", "allowed_in": "Raman", "gruneisen_parameter": 1.65, "slope_cm-1_per_GPa": 3.7, "kinetic_energy_and_motion": "Cu 88%"}], "bulk_modulus_GPa": 83, "percent_change_of_axes_for_1_percent_of_volume": {"a": 0.3, "c": 0.41}}, "structure": {"cell": {"a": 7.397, "c": 3.656}, "sites": [["Tm", "4g", 0.1709, 0.6709, 0], ["Cu", "4h", 0.3791, 0.8791, 0.5], ["In", "2b", 0, 0, 0.5]], "relaxed_in": "r²SCAN", "starting_structure": "a calculated one from the Materials Project"}, "ground_state": {"method": "r²SCAN", "program": "our DFT code", "energy_above_hull_meV_per_atom": 0, "magnetic_order_without_4f_moments": "none"}, "notes_on_the_results": {"notes": ["If it's really a metal, free electrons largely hide the infrared lines.", "A separate calculation of its harmonic spectrum, by frozen waves, found no imaginary mode at its own wavevectors."]}, "run_times": {"this_property": ["Our DFT code, r²SCAN relaxation in a fixed cell, 5 runs (10 atoms, 448 k-points): from 11 s (1 step) to 21 s (3 steps) on 16 vCPUs (Intel Xeon), summing to 84 s.", "Our DFT code, r²SCAN DFPT Γ-point phonons with their ground state, 3 runs (10 atoms, 448 k-points): 12 to 27 min each on 16 vCPUs (Intel Xeon), summing to 51 min.", "Together these used 14 vCPU-hours."]}}